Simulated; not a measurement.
{"formula": "TlInSe2", "space_group": "I4/mcm", "property": "the elastic constants, and the bulk, shear and Young's moduli", "method": {"name": "small strains, starting from the crystal as relaxed in vdW-DF3-opt2", "program": "VASP 6.6.1", "run_in": "vdW-DF3-opt2", "as_run": ["VASP strained the relaxed crystal, in vdW-DF3-opt2."], "in_general": "The cell is strained slightly along each independent direction, its atoms are relaxed, and the elastic constants are read from the stresses, in the ground state's own method and magnetic order. The moduli are Hill's means for a dense polycrystal at 0 K. They say how a perfect crystal gives at first, and nothing of when it yields or breaks. Our DFT code, VASP or ABINIT gives the forces and stresses, and our own scripts fit the constants to them. Outside our DFT code they also relax the atoms, and they correct VASP's stress for its cutoff."}, "notes": ["VASP strained the relaxed crystal, in vdW-DF3-opt2."], "values": {"bulk_modulus_in_GPa": 30, "shear_modulus_in_GPa": 15, "Young's_modulus_in_GPa": 39}, "structure": {"cell": {"a": 8.054, "c": 6.891}, "sites": [["Tl", "4a", 0, 0, 0.25], ["In", "4b", 0, 0.5, 0.25], ["Se", "8h", 0.176, 0.676, 0]], "relaxed_in": "vdW-DF3-opt2", "starting_structure": "a measured one from the Crystallography Open Database"}, "notes_on_the_results": {"notes": ["Elastic constants in GPa (atoms relaxed under strains of about 1%, x along a and y in the plane of a and b): C₁₁ = 46.1, C₁₂ = 18.3, C₁₃ = 17.0, C₃₃ = 76.4, C₄₄ = 13.3, C₆₆ = 12.3.", "A polycrystal, by Hill's mean: bulk modulus 29.7 GPa, shear modulus 15.0 GPa, Young's modulus 38.5 GPa, Poisson's ratio 0.28."]}, "run_times": {"this_calculation": ["The learned potential PET-OMat, finite-difference Hessian to precondition DFT's relaxation, 5 runs (8 atoms): 10 to 11 s each on 4 vCPUs (AMD EPYC), summing to 52 s.", "VASP, vdW-DF3-opt2 relaxation in a fixed cell for the elastic constants, 5 runs (8 atoms, 256 k-points): from 85 s (2 steps) to 5.7 min (3 steps) on 16 vCPUs, summing to 21 min.", "Together these used 5.7 vCPU-hours."]}}